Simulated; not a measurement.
{"formula": "La2Cu3Ga4Ge", "space_group": "P-4m2", "property": "plasma frequency and Fermi velocity", "method": {"name": "r²SCAN", "program": "The DFT code and BoltzTraP2 26.3.1", "known_error": "In our tests on 28 metals, its plasma frequencies missed the measured ones by 13% in the median and were mostly too high, most of all in the magnets Fe and FeSn, at 1.7 and 2.6 times the measured."}, "notes": ["BoltzTraP2 interpolated the bands from 720 irreducible k-points. The sums over the Fermi surface are at 300 K, without spin–orbit coupling. The plasma frequency is Drude's, unscreened. All electrons are taken to have one mean free path λ, which isn't calculated. Correlations that make electrons heavier are left out."], "structure": {"cell": {"a": 4.261, "c": 10.282}, "sites": [["La", "2g", 0, 0.5, 0.2533], ["Cu", "1a", 0, 0, 0], ["Cu", "2g", 0, 0.5, 0.6251], ["Ga", "1c", 0.5, 0.5, 0.5], ["Ga", "1d", 0, 0, 0.5], ["Ga", "2g", 0, 0.5, 0.86], ["Ge", "1b", 0.5, 0.5, 0]], "relaxed_in": "r²SCAN", "starting_structure": "a calculated one from the Alexandria database"}, "values": {"plasma_frequency_eV": 4.53, "rms_fermi_velocity_1e5_m_per_s": 6.22, "resistivity_times_mean_free_path_1e-16_ohm_m2": 15.8, "lowest_plasma_frequency_eV": 3.08, "highest_plasma_frequency_eV": 5.11, "resistivity_times_mean_free_path_along_best_axis_1e-16_ohm_m2": 12.7, "resistivity_times_mean_free_path_along_worst_axis_1e-16_ohm_m2": 30.7}, "ground_state": {"method": "r²SCAN", "program": "dft", "energy_above_hull_meV_per_atom": 64, "magnetic_order": "none"}, "notes_on_the_results": {"notes": ["The plasma frequency is 5.11 eV in the ab plane and 3.08 along c, with a root mean square of 4.53. On their own k-mesh, these sums have 0.38 states per eV and atom at the Fermi level.", "The resistivity times λ is 12.7 × 10⁻¹⁶ Ω m² in the ab plane and 30.7 along c, with a harmonic mean of 15.8."]}, "run_times": {"this_property": ["r²SCAN single point with band energies (10 atoms, 256 k-points, bands at 50 k-points): 30 s on 4 vCPUs (AMD EPYC).", "r²SCAN single point with band energies, 6 runs (10 atoms, 256 k-points): from 11 s (bands at 126 k-points) to 39 s (bands at 320 k-points) on 16 vCPUs (AMD EPYC), summing to 2.9 min.", "BoltzTraP2, band interpolation and Boltzmann transport, 4 runs (10 atoms, 4 bands): from 4 s (50 irreducible k-points) to 7 s (720 irreducible k-points) on 4 vCPUs (AMD EPYC), summing to 19 s.", "Together these used 49 vCPU-minutes."]}}